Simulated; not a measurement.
{"formula": "Y8Pd2Pt", "space_group": "C2/m", "property": "orbital make-up of the electronic states", "method": {"name": "r²SCAN, with Löwdin's projections of the states", "program": "our DFT code", "known_error": "In our tests on 61 crystals, our DFT code and VASP agreed within 0.05 eV on a centre and 1 point on a share nine times in ten, but another choice of orbitals often changes a share by 10 to 60% of itself, and typically moves a centre by 0.1 eV, or by 0.3 for an early metal's d and 0.7 for a metal's p."}, "notes": ["Our DFT code projects the states on free atoms' orbitals, made orthogonal by Löwdin's method, and our own script averages over energy, so counts and shares are approximate.", "A shell's centre is the mean energy of the middle 80% of its filled states, over all its element's atoms, and its marks are the means around their 10% and 90% points. Its count includes its share of the bonds, so a formally empty shell has one too.", "Energies are from the Fermi level, and states are counted down to −12 eV, or −17 for Y 4d. A shell may have gaps between its marks, so its centre is a mean and needn't be a level. Weight in a distant band can pull a mark far out, and the centre too.", "Densities of states are of both spins, and are converged to about 5%, except beside narrow peaks and in dips. Those at the Fermi level are averaged over about 0.1 eV, so beside a steep edge they take in its tail.", "The rest of the states lies in shells that aren't named, such as most elements' outer s, or in no orbital, as between the atoms. Most metals' empty p shells aren't projected on, so their neighbours' counts and shares take in part of that weight.", "The d shell of Y is wide enough to take in part of the neighbours' states, so its weight in the filled states and at the Fermi level can be too high.", "These states are calculated without spin–orbit coupling, which would split Pt 5d."], "caution": "The crystal's structure or ground state is in some doubt; see the notes after the results.", "values": {"filled_shells": {"Y 4d": {"electrons_per_atom": 2.0, "centre_eV": -1.5, "lower_mark_eV": -3.7, "upper_mark_eV": -0.2}, "Pd 4d": {"electrons_per_atom": 9.2, "centre_eV": -3.38, "lower_mark_eV": -3.7, "upper_mark_eV": -2.9}, "Pt 5d": {"electrons_per_atom": 8.9, "centre_eV": -3.69, "lower_mark_eV": -3.9, "upper_mark_eV": -3.2}}, "states_at_the_fermi_level_per_eV_per_atom": 0.9, "mean_states_per_eV_per_atom_in_ranges_from_the_fermi_level": {"−1.5 to 0 eV": 0.77, "−0.3 to 0 eV": 1.03, "0 to 0.3 eV": 0.84, "0 to 1.5 eV": 1.09}, "shares_at_the_fermi_level_percent": {"Y 4d": 75, "Pd 4d": 3, "Pt 5d": 2, "the rest": 20}, "states_at_the_fermi_level_per_eV_per_atom_of_its_element": {"Y 4d": 0.92, "Pd 4d": 0.16, "Pt 5d": 0.22}}, "structure": {"cell": {"a": 17.538, "b": 5.125, "c": 6.744, "beta": 105.67}, "sites": [["Y", "4i", 0.0896, 0, 0.4418], ["Y", "4i", 0.1668, 0, 0.9775], ["Y", "4i", 0.2956, 0, 0.6748], ["Y", "4i", 0.4656, 0, 0.21], ["Pd", "4i", 0.3132, 0, 0.2744], ["Pt", "2a", 0, 0, 0]], "relaxed_in": "r²SCAN", "starting_structure": "a calculated one from the Alexandria database"}, "ground_state": {"method": "r²SCAN", "program": "our DFT code", "energy_above_hull_meV_per_atom": 63, "magnetic_order": "ferromagnetic"}, "notes_on_the_results": {"notes": ["Within 1.5 eV of the Fermi level the density of states, per eV and atom and averaged over about 0.1 eV, is highest (1.64) at +1.45 eV. Within 1.5 eV of the Fermi level it is lowest (0.37) at the lower end of that range.", "The remaining notes are on the crystal's structure and ground state.", "DFT often gives a metal weak moments that the real one lacks, so this one's may not be real."]}, "run_times": {"this_property": ["Our DFT code, r²SCAN single point with density of states (11 atoms, 294 k-points, 1,960-point k-mesh for the density of states, spin-polarised): 3.4 min on 16 vCPUs (AMD EPYC)."]}}